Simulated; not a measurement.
{"formula": "CdSb2", "space_group": "Pna2_1", "property": "spin–orbit splittings at the band edges", "method": {"name": "r²SCAN with spin–orbit coupling", "program": "dft", "known_error": "In our tests on 11 semiconductors with no atom heavier than tellurium, r²SCAN's split-off energies were typically 5% under the measured ones (in Carrier and Wei, arXiv:cond-mat/0403409), while its gaps are usually too narrow, and its spin splittings have had only one test against measurement (Sakano et al., arXiv:1205.3005)."}, "notes": ["The bands, and so the gap, were made self-consistent with spin–orbit coupling, with no atom moved.", "Coordinates of k are in the reciprocal axes of the conventional cell.", "The remaining notes are on the crystal's structure and ground state.", "Without spin–orbit coupling, a narrow gap in r²SCAN+rVV10 of a compound of Sb, Te, Hg or Tl can be too wide as well as too narrow."], "structure": {"cell": {"a": 11.131, "b": 6.187, "c": 6.156}, "sites": [["Cd", "4a", 0.1482, 0.1068, 0], ["Sb", "4a", 0.0036, 0.7591, 0.1597], ["Sb", "4a", 0.142, 0.423, 0.3297]], "relaxed_in": "r²SCAN+rVV10", "starting_structure": "a guess, made by putting other elements into another crystal's structure, and relaxing or resizing it with learned potentials"}, "values": {"r²SCAN_gap_without_the_coupling_eV": 0.94, "r²SCAN_gap_with_the_coupling_eV": 0.9, "valence_top_at": "near k = (0.46, 0.5, 0.5)", "conduction_bottom_at": "near k = (0.5, 0.5, 0.49)", "valence_spin_splitting_meV": 0, "conduction_spin_splitting_meV": 0}, "ground_state": {"method": "r²SCAN+rVV10", "program": "dft", "energy_above_hull_meV_per_atom": 38, "magnetic_order": "none"}, "notes_on_the_results": {"notes": ["Without the coupling, neither edge is a threefold level that lies clear of the other bands, so no split-off energy is given.", "Spins at the valence edge: the band's two branches lie within 1 meV of each other. The edge lies 0.024 Å⁻¹ from the zone-boundary point k = (0.5, 0.5, 0.5), where time reversal makes them meet, and 14 meV higher than the band there. That is more than the splitting, so the edge has been moved by something else, and no linear coefficient describes it.", "Spins at the conduction edge: the band's two branches lie within 1 meV of each other. The edge lies 0.011 Å⁻¹ from the zone-boundary point k = (0.5, 0.5, 0.5), where time reversal makes them meet, and 7.0 meV lower than the band there. That is more than the splitting, so the edge has been moved by something else, and no linear coefficient describes it.", "The remaining notes are on the crystal's structure and ground state.", "Another structure of this formula, one built by analogy with a form of CdAs₂, in space group I4_122, lies 18 meV per atom below the crystal."]}, "run_times": {"this_property": ["r²SCAN single point, 2 runs (12 atoms): 13 s (24 k-points) and 45 s (90 k-points) on 4 vCPUs (AMD EPYC).", "r²SCAN single point with band energies (12 atoms, 75 k-points, bands at 84 k-points): 29 s on 16 vCPUs (AMD EPYC).", "r²SCAN single point with band energies, 2 runs (12 atoms, 75 k-points): 39 s (bands at 24 k-points) and 60 s (bands at 22 k-points) on 4 vCPUs (AMD EPYC).", "r²SCAN+SOC single point with band energies (12 atoms, 36 k-points, with a search for the band edges over many further k-points): 1.8 min on 16 vCPUs (AMD EPYC).", "Together these used 46 vCPU-minutes."]}}